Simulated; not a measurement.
{"formula": "AgZnAsO4", "space_group": "I-4", "property": "band gap", "method": {"name": "HSE06, without phonons or spin–orbit coupling, but for the values that name the coupling", "program": "dft", "known_error": "In our tests on 80 compounds of Cu or Ag, HSE06 missed the measured gap by 0.35 eV on average, and was usually too narrow."}, "notes": ["HSE06's band edges were sought on its k-mesh, at points where the ground state's bands lie at or near their edges, and where its own levels pointed to a narrower gap. So a place that symmetry doesn't fix is usually taken from those bands, and is only rough.", "Coordinates of k are in the reciprocal axes of the conventional cell."], "values": {"band_gap_eV": 2.8, "gap_type": "indirect", "valence_top_at": "near k = (0.01, 0.56, 0.24)", "conduction_bottom_at": "Γ", "least_direct_gap_eV": 3.41, "least_direct_gap_at": "Γ", "band_gap_with_spin_orbit_eV": 2.74}, "structure": {"cell": {"a": 5.048, "c": 8.002}, "sites": [["Ag", "2a", 0, 0, 0], ["Zn", "2c", 0, 0.5, 0.25], ["As", "2b", 0, 0, 0.5], ["O", "8g", 0.1661, 0.2216, 0.3805]], "relaxed_in": "r²SCAN", "starting_structure": "a calculated one from the Alexandria database"}, "ground_state": {"method": "r²SCAN", "program": "dft", "energy_above_hull_meV_per_atom": 19, "band_gap_eV": 1.5, "magnetic_order": "none"}, "notes_on_the_results": {"notes": ["The gap with spin–orbit coupling is HSE06's, less the 0.06 eV that the coupling takes from the gap in r²SCAN on this structure."]}, "run_times": {"this_property": ["HSE06 single point with band energies (7 atoms, 6×6×6 k-mesh, bands at 1 k-point): 36 s on 16 vCPUs (AMD EPYC).", "r²SCAN+SOC single point with band energies (7 atoms, 5×5×5 k-mesh, with a search for the band edges over many further k-points): 15 s on 16 vCPUs (AMD EPYC).", "Together these used 14 vCPU-minutes.", "Of these, the runs added for a study of the band edges with spin–orbit coupling (methods run: r²SCAN+SOC) used 4.0 vCPU-minutes.", "A calculation may also rest on runs that weren't added for it."]}}